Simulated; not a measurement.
{"formula": "Y2InSn", "space_group": "P4/mmm", "property": "plasma frequency and Fermi velocity", "method": {"name": "r²SCAN", "program": "The DFT code and BoltzTraP2 26.3.1", "known_error": "In our tests on 28 metals, its plasma frequencies missed the measured ones by 13% in the median and were mostly too high, most of all in the magnets Fe and FeSn, at 1.7 and 2.6 times the measured."}, "notes": ["BoltzTraP2 interpolated the bands from 252 irreducible k-points. The sums over the Fermi surface are at 300 K, without spin–orbit coupling. The plasma frequency is Drude's, unscreened. All electrons are taken to have one mean free path λ, which isn't calculated. Correlations that make electrons heavier are left out.", "These are the figures of the magnetic order that is given, and can change much with that order."], "caution": "The crystal's structure or ground state is in some doubt; see the notes after the results.", "structure": {"cell": {"a": 4.883, "c": 4.436}, "sites": [["Y", "2e", 0, 0.5, 0.5], ["In", "1a", 0, 0, 0], ["Sn", "1c", 0.5, 0.5, 0]], "relaxed_in": "r²SCAN", "starting_structure": "a calculated one from the Alexandria database"}, "values": {"plasma_frequency_eV": 3.91, "rms_fermi_velocity_1e5_m_per_s": 4.96, "resistivity_times_mean_free_path_1e-16_ohm_m2": 17.6, "lowest_plasma_frequency_eV": 3.91, "highest_plasma_frequency_eV": 3.92, "resistivity_times_mean_free_path_along_best_axis_1e-16_ohm_m2": 17.5, "resistivity_times_mean_free_path_along_worst_axis_1e-16_ohm_m2": 17.7}, "ground_state": {"method": "r²SCAN", "program": "dft", "energy_above_hull_meV_per_atom": 124, "magnetic_order": "antiferromagnetic"}, "notes_on_the_results": {"notes": ["The plasma frequency is 3.91 eV in the ab plane and 3.92 along c, with a root mean square of 3.91. On their own k-mesh, these sums have 0.63 states per eV and atom at the Fermi level.", "The resistivity times λ is 17.5 × 10⁻¹⁶ Ω m² in the ab plane and 17.7 along c, with a harmonic mean of 17.6.", "The remaining notes are on the crystal's structure and ground state.", "Another structure of this formula, one from OQMD in space group Amm2, lies 106 meV per atom below the crystal.", "DFT often gives a metal weak moments that the real one lacks, so this one's may not be real."]}, "run_times": {"this_property": ["r²SCAN single point with band energies, 5 runs (8 atoms, 980 k-points, spin-polarised): from 14 s (bands at 105 k-points) to 62 s (bands at 320 k-points) on 16 vCPUs (Intel Xeon), summing to 2.5 min.", "BoltzTraP2, band interpolation and Boltzmann transport, 3 runs (8 atoms, 10 bands): from 7 s (50 irreducible k-points) to 10 s (252 irreducible k-points) on 4 vCPUs (AMD EPYC), summing to 26 s.", "Together these used 42 vCPU-minutes."]}}